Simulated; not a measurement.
{"formula": "Rb2Cd(SeO3)2", "space_group": "R-3m", "property": "point defect", "of": {"defect": "interstitial H"}, "method": {"name": "DD-RSH-CAM supercell at one k-point, with the atoms held where r²SCAN left them after a search in PBEsol, and corrected for its size", "program": "VASP 6.6.1, with our DFT code for the band gap and the permittivities, and pydefect 0.10.1 for the correction"}, "notes": ["Charges from +1 to −1 were calculated, in a supercell of 66 atoms whose images lie 11.0 Å apart. There, at one mean-value k-point, away from Γ, VASP relaxed ten defect structures with PBEsol, and then, with r²SCAN, the best at each charge that the defect held. A relaxation stops, often at its first step in the second functional, once it is predicted to gain under 4 meV more in the first or 8 meV in the second, and that gain is counted. One that runs out of steps may have up to 50 meV left. The size correction (after Kumagai and Oba) uses a static permittivity of 5.0 to 9.0 by axis.", "VASP then ran DD-RSH-CAM on four of the defect's structures and on the perfect cell, with the atoms held. Those are the states that were stable in r²SCAN or might become so, and the hybrid hasn't tested any other charge. The valence-band top is the perfect cell's highest level, moved by r²SCAN's step from its k-point to the true top, and the gap of 7.5 eV is DD-RSH-CAM's by our DFT code. DD-RSH-CAM's share of exact exchange falls from 100% at short range to 33% at long range, which is the inverse of the crystal's electronic permittivity, and is half way between at 0.4 Å.", "Only its likeliest places were calculated, so a lower one may have been missed. Only the nearest neighbours are listed, so longer bonds may be left out.", "In our tests on nine oxides of Zn, Cd or main-group metals, DD-RSH-CAM's gap was always wider than the measured one, by 0.7 eV on average. So this gap may be too wide, and levels may lie nearer one edge or both than is given.", "The remaining notes are on the crystal's structure and ground state.", "The gap in r²SCAN is typically 20 to 30% too narrow, by our tests."], "caution": "Some of these results are doubtful; see the notes after them.", "values": {"host_band_gap_eV": 7.51, "stable_charges": [1, -1], "transition_levels": [{"charges": "+1/-1", "above_valence_band_eV": 4.74, "below_conduction_band_eV": 2.76}]}, "structure": {"cell": {"a": 5.756, "c": 19.718}, "sites": [["Rb", "6c", 0, 0, 0.1968], ["Cd", "3a", 0, 0, 0], ["Se", "6c", 0, 0, 0.3732], ["O", "18h", 0.1546, 0.8454, 0.5903]], "relaxed_in": "r²SCAN", "starting_structure": "a measured one from the Crystallography Open Database"}, "ground_state": {"method": "r²SCAN", "program": "our DFT code", "energy_above_hull_meV_per_atom": 0, "magnetic_order": "none"}, "notes_on_the_results": {"notes": ["As the Fermi level rises through the gap, the defect's charge goes from +1 to −1. (+1/−1) lies 4.74 eV above the valence-band top and 2.76 eV below the conduction-band bottom. It takes more than one electron at once (negative U), and there the charge 0 lies 0.25 eV higher.", "Counting from the valence-band top, the study from r²SCAN's energies, in HSE06's gap of 5.4 eV, has (+1/−1) at 3.38 eV. That puts (+1/−1) 2.06 eV below HSE06's conduction-band bottom.", "At a charge of +1, it has 1 O at 1.06 Å, and one O atom has moved 0.9 Å towards it. At a charge of −1, it has 1 O at 0.97 Å, and one Se atom has moved 0.8 Å away from it.", "At a charge of −1, DD-RSH-CAM leaves a force of 1.9 eV/Å, net of any in the perfect cell, on an atom, so that state might gain up to some tenths of an eV by relaxing.", "In r²SCAN the lowest state at a charge of −1 came from the proton's own structure, and lies 0.79 eV below the best from the other starting structures. From +1 to that state the H stays bonded to O, and one Se–O bond lengthens from 1.78 to 3.03 Å."], "on_the_method": {"known_error": "This sort of defect wasn't checked systematically, but donors' levels deeper than 0.1 eV were 0.4 eV from measured ones on average, and anion vacancies' 0.2 eV."}}, "run_times": {"this_property": ["Our DFT code, r²SCAN DFPT permittivity and Born charges with their ground state (11 atoms, 4×4×4 k-mesh, further k-points of its own for the field's response): 11 s on 16 vCPUs (AMD EPYC).", "Our DFT code, RPA@r²SCAN dielectric matrix at one q-point with its ground state (11 atoms, 4 k-points, 787 empty bands, 150 eV screening cutoff): 16 s on 16 vCPUs (Intel Xeon).", "Our DFT code, DD-RSH-CAM single point (11 atoms, 36 k-points): 40 s on 16 vCPUs (Intel Xeon).", "Our DFT code, DD-RSH-CAM's screened stand-in single point with band energies (11 atoms, 36 k-points, bands at 3 k-points): 51 s on 16 vCPUs (Intel Xeon).", "Our DFT code, r²SCAN single point (11 atoms, 4×4×4 k-mesh): 9 s on 4 vCPUs (Intel Xeon).", "Our DFT code, HSE06 single point with band energies (11 atoms, 36 k-points, bands at 3 k-points): 24 s on 16 vCPUs (Intel Xeon).", "Our DFT code, r²SCAN single point with band energies (11 atoms, 108 k-points, bands at 4 k-points): 11 s on 4 vCPUs (Intel Xeon).", "Our DFT code, r²SCAN DFPT Γ-point phonons, permittivity and Born charges with their ground state (11 atoms, 4×4×4 k-mesh, further k-points of its own for the field's response): 36 s on 16 vCPUs (Intel Xeon).", "pydefect, finite-size charge corrections, 14 runs: 2 to 3 s each on 4 vCPUs, summing to 36 s.", "Its runs, timed or not, include those on the perfect crystal, and the semilocal search for the defect's structures."]}}